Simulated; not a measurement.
{"formula": "SrCaTe4", "space_group": "P4/nbm", "property": "lattice thermal conductivity", "of": {"temperature_K": 300}, "method": {"name": "the phonons' Boltzmann equation with three-phonon, four-phonon and isotope scattering, and wave-like tunnelling between branches, on forces from r²SCAN+rVV10", "program": "The DFT code, phono3py 4.13 and FourPhonon 1.3, with our own scripts for the force constants", "known_error": "In our test of r²SCAN near 300 K on 44 crystals that are bonded in three dimensions, it lay typically 13% above single crystals' measured values and 50% above polycrystals', and one in ten was off by a factor of 2."}, "notes": ["Sr and Ca are ordered here on sites with like surroundings, over which a real sample may mix them at random. The conductivity is the ordered model's. Scattering by disorder is left out, so the disordered alloy's may be several times lower, above all where it mixes unlike masses.", "The conductivity is a mean over directions, for the perfect lattice as it is at 0 K, whether or not that survives to this temperature.", "The force constants were fitted to the forces in 76 randomly displaced supercells, with Born charges found by perturbation theory with r²SCAN.", "The strongest bonds set the cubic forces' share, which says little of a loosely held atom.", "The carriers' medians are weighted by the heat that each mode carries, and that of the free path needn't be the product of the other two. These medians follow whichever modes still carry the heat, so more scattering can raise them.", "Branches are counted from the lowest at each wavevector.", "The phonons' mesh has 729 wavevectors, and a listed mode's share of the heat is that of all its equivalent wavevectors together. The modes nearest Γ also stand for the longer waves that the mesh misses, so their shares, and those of the lowest frequencies, depend on the mesh.", "Tunnelling between branches is in the conductivity, and is left out of the shares of the heat and of the medians.", "Wavevectors q are in the reciprocal axes of the conventional cell.", "The values leave out spin–orbit coupling."], "caution": "The crystal's structure or ground state is in some doubt; see the notes after the results.", "structure": {"origin_choice": 2, "cell": {"a": 6.93, "c": 8.159}, "sites": [["Sr", "2a", 0.25, 0.25, 0], ["Ca", "2b", 0.25, 0.25, 0.5], ["Te", "8m", 0.1076, 0.8924, 0.2614]], "relaxed_in": "r²SCAN+rVV10", "starting_structure": "a calculated one from the Alexandria database"}, "values": {"conductivity_W_per_m_K": 1.8, "conductivity_by_axis_W_per_m_K": {"a": 1.9, "b": 1.9, "c": 1.5}, "isotopically_pure_conductivity_W_per_m_K": 1.8, "conductivity_in_100_nm_grains_W_per_m_K": 1.3, "conductivity_by_axis_within_one_100_nm_grain_W_per_m_K": {"a": 1.5, "b": 1.5, "c": 1.0}, "frequency_below_which_heat_is_carried_in_100_nm_grains_cm-1": {"50%": 46, "90%": 85}, "percent_of_heat_by_the_lowest_three_branches_in_100_nm_grains": 58, "lattice_thermal_diffusivity_mm2_per_s": 1.4, "isochoric_heat_capacity_MJ_per_m3_K": 1.24, "heat_carriers": {"median_free_path_nm": 20, "median_speed_km_per_s": 2.0, "median_lifetime_ps": 9.6, "percent_of_heat_capacity_that_carries_half_the_heat": 1.4}, "frequency_below_which_heat_is_carried_cm-1": {"50%": 39, "90%": 79}, "percent_of_heat_by_frequency_cm-1": {"0 to 20": 22, "20 to 30": 12, "30 to 40": 18, "40 to 50": 15, "50 to 60": 14, "60 to 70": 4, "70 to 80": 5, "80 to 90": 4, "90 to 100": 2, "over 100": 3}, "percent_of_heat_by_branch": {"1": 20, "2": 20, "3": 28, "4": 3, "5": 4, "6": 3, "7 to 36": 21}, "modes_that_carry_the_most_heat": [{"branch": 3, "at": "q = (1/9, 0, 0)", "equivalent_wavevectors": 4, "frequency_cm-1": 19, "speed_km_per_s": 3.5, "lifetime_ps": 67, "percent_of_heat": 5.6}, {"branch": 3, "at": "q = (0, 0, 1/9)", "equivalent_wavevectors": 2, "frequency_cm-1": 15, "speed_km_per_s": 3.3, "lifetime_ps": 150, "percent_of_heat": 4.5}, {"branch": 1, "at": "q = (1/9, 0, 1/9)", "equivalent_wavevectors": 8, "frequency_cm-1": 14, "speed_km_per_s": 2.0, "lifetime_ps": 77, "percent_of_heat": 3.4}, {"branch": 2, "at": "q = (1/9, 0, 0)", "equivalent_wavevectors": 4, "frequency_cm-1": 16, "speed_km_per_s": 2.9, "lifetime_ps": 44, "percent_of_heat": 2.6}, {"branch": 3, "at": "q = (1/9, 1/9, 0)", "equivalent_wavevectors": 4, "frequency_cm-1": 32, "speed_km_per_s": 4.1, "lifetime_ps": 22, "percent_of_heat": 2.1}, {"branch": 3, "at": "q = (1/9, 1/9, 1/9)", "equivalent_wavevectors": 8, "frequency_cm-1": 35, "speed_km_per_s": 3.9, "lifetime_ps": 14, "percent_of_heat": 2.0}, {"branch": 3, "at": "q = (1/9, 0, 1/9)", "equivalent_wavevectors": 8, "frequency_cm-1": 24, "speed_km_per_s": 3.3, "lifetime_ps": 16, "percent_of_heat": 2.0}, {"branch": 2, "at": "q = (1/9, 0, 1/9)", "equivalent_wavevectors": 8, "frequency_cm-1": 18, "speed_km_per_s": 2.7, "lifetime_ps": 23, "percent_of_heat": 1.8}], "heat_capacity_weighted_anharmonic_linewidth_percent_of_frequency": 2.3, "cubic_forces_at_classical_thermal_displacements_percent_of_harmonic": 22, "four_phonon_percent_of_heat_carrying_phonons_scattering": 8, "tunnelling_percent_of_conductivity": 7}, "ground_state": {"method": "r²SCAN+rVV10", "program": "dft", "energy_above_hull_meV_per_atom": 30, "magnetic_order": "none"}, "notes_on_the_results": {"notes": ["The conductivity would be 8% higher without four-phonon scattering, and unchanged in the relaxation-time approximation.", "Our own correction for the longest sound waves, which phono3py's mesh samples poorly, gives 10% of the conductivity.", "The grains' walls are taken to scatter every phonon. The conductivity in grains includes 0.12 W/(m K) of tunnelling, which was calculated again with the walls' scattering added to the modes' widths. The values by axis within one grain include tunnelling.", "Tunnelling isn't calculated again for the mean values without four-phonon scattering and with one isotope of each element, but is held at 0.12 W/(m K).", "By the fitted force constants, the lowest optical mode at Γ is 45 cm⁻¹, moving the atoms mostly perpendicular to c, with 88% of its kinetic energy on Te; and the lowest mode of the waves that double the cell, at M, is 36 cm⁻¹, moving the atoms mostly perpendicular to c, with 99% of its kinetic energy on Te. Under 40 cm⁻¹ the fit can be off by tens of cm⁻¹, and can hide a weak instability. A mode can be low because its atoms are heavy, so these shares needn't show which atom is held most loosely.", "A separate calculation of its harmonic spectrum, by frozen waves, found no imaginary mode at its own wavevectors.", "The remaining notes are on the crystal's structure and ground state.", "In r²SCAN+rVV10, a gap as narrow as this crystal's is often half the real one, or less."]}, "run_times": {"this_property": ["Drawing of randomly displaced supercells: 1 s on 4 vCPUs (AMD EPYC).", "r²SCAN+rVV10 single point, 80 runs: from 18 s (36 atoms, 18 k-points) to 2.0 min (60 atoms, 36 k-points) on 16 vCPUs (AMD EPYC), summing to 54 min.", "r²SCAN DFPT permittivity and Born charges with their ground state (12 atoms, 64 k-points, further k-points of its own for the field's response): 53 s on 16 vCPUs (AMD EPYC).", "phono3py and FourPhonon, phonon Boltzmann transport with three-phonon scattering and randomly sampled four-phonon processes, after a fit of force constants to given forces (12 atoms, 729 three-phonon q-points): 2.1 min on 16 vCPUs (Intel Xeon).", "Together these used 15 vCPU-hours."]}}